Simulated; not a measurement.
{"formula": "RbAuH2F8", "space_group": "C2/m", "property": "Mössbauer parameters", "of": {"nucleus": "197Au"}, "method": {"name": "r²SCAN+rVV10", "program": "dft", "known_error": "Those of linear gold(I) were 11 to 38% too small, and those of square-planar gold(III) up to 1.9 mm/s off, most of all where the measured one is near zero."}, "notes": ["Spin–orbit coupling is left out, which can move the gradients at and beside Au. In our tests it moved some heavy elements' by next to nothing, and Bi's in Bi₂Se₃ by over half.", "The remaining notes are on the crystal's structure and ground state.", "In our tests on compounds of Rh, Ir, Pd, Pt or Au with oxygen or a halogen, the gap in r²SCAN+rVV10 was typically 30 to 50% narrower than HSE06's, which may itself be too wide."], "caution": "The crystal's structure or ground state is in some doubt; see the notes after the results.", "structure": {"cell": {"a": 8.299, "b": 5.398, "c": 7.826, "beta": 102.18}, "sites": [["Rb", "2a", 0, 0, 0], ["Au", "2c", 0, 0, 0.5], ["H", "4i", 0.3123, 0, 0.7596], ["F", "4i", 0.2355, 0, 0.5436], ["F", "4i", 0.3262, 0, 0.8832], ["F", "8j", 0.0143, 0.2431, 0.6795]], "relaxed_in": "r²SCAN+rVV10", "starting_structure": "a calculated one from the Alexandria database"}, "values": {"sites": {"Au": {"isomer_shift_mm_per_s": null, "quadrupole_splitting_mm_per_s": 0.31, "Vzz_1e21_V_per_m2": 2.73, "asymmetry": 0.59, "Vzz_axis": "towards a neighbouring F"}}}, "ground_state": {"method": "r²SCAN+rVV10", "program": "dft", "energy_above_hull_meV_per_atom": 38, "magnetic_order": "none"}, "notes_on_the_results": {"notes": ["The parameters are for atoms at rest. Velocities are for the γ ray of 77.3 keV. The splitting has the sign of eQVzz, for the ground level's tabulated quadrupole moment Q of +547 mb (Stone, IAEA, INDC(NDS)-0833, 2021).", "At Au the isomer shift comes out as +0.70 mm/s.", "By Löwdin's projections in the DFT code, Au's d orbitals hold 8.23 electrons, and dxy + dx²−y² − (dxz + dyz)/2 − dz² is +0.01, with z along the axis of Vzz. These counts move charge from anions to cations, so they compare only between sites with like neighbours, and to about 0.03 electron. A positive imbalance makes Vzz more positive, but uneven p orbitals, which aren't counted, often outweigh it.", "The isomer shift is against a source in Pt, from the density at the nucleus by a straight line that is fitted to the measured shifts of 12 sites. It misses those by nearly a fifth of their range, so the shift isn't given as a value.", "The remaining notes are on the crystal's structure and ground state.", "The crystal's relaxation began in space group P-1 with 12 atoms in the primitive cell, and ended within 0.03 Å of the higher symmetry of space group C2/m.", "The crystal's strongest bonds, judged by their lengths, formed layers before its relaxation, and now form a three-dimensional network."]}, "run_times": {"this_property": ["r²SCAN+rVV10 single point with electric field gradients (12 atoms, 256 k-points): 71 s on 4 vCPUs (Intel Xeon).", "r²SCAN+rVV10 single point (12 atoms, 256 k-points): 18 s on 16 vCPUs (Intel Xeon).", "Together these used 9.5 vCPU-minutes."]}}